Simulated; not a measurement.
{"formula": "Ca3Y2Mg4", "space_group": "P-3m1", "property": "plasma frequency and Fermi velocity", "method": {"name": "r²SCAN", "program": "The DFT code and BoltzTraP2 26.3.1", "known_error": "In our tests on 28 metals, its plasma frequencies missed the measured ones by 13% in the median and were mostly too high, most of all in the magnets Fe and FeSn, at 1.7 and 2.6 times the measured."}, "notes": ["BoltzTraP2 interpolated the bands from 1748 irreducible k-points. The sums over the Fermi surface are at 300 K, without spin–orbit coupling. The plasma frequency is Drude's, unscreened. All electrons are taken to have one mean free path λ, which isn't calculated. Correlations that make electrons heavier are left out."], "structure": {"cell": {"a": 5.548, "c": 10.366}, "sites": [["Ca", "1a", 0, 0, 0], ["Ca", "2d", "1/3", "2/3", 0.4235], ["Y", "2d", "1/3", "2/3", 0.7936], ["Mg", "2c", 0, 0, 0.3354], ["Mg", "2d", "1/3", "2/3", 0.1073]], "relaxed_in": "r²SCAN", "starting_structure": "a calculated one from the Alexandria database"}, "values": {"plasma_frequency_eV": 2.95, "rms_fermi_velocity_1e5_m_per_s": 3.36, "resistivity_times_mean_free_path_1e-16_ohm_m2": 20.5, "lowest_plasma_frequency_eV": 2.83, "highest_plasma_frequency_eV": 3.0, "resistivity_times_mean_free_path_along_best_axis_1e-16_ohm_m2": 20.0, "resistivity_times_mean_free_path_along_worst_axis_1e-16_ohm_m2": 21.8}, "ground_state": {"method": "r²SCAN", "program": "dft", "energy_above_hull_meV_per_atom": 69, "magnetic_order": "none"}, "notes_on_the_results": {"notes": ["The plasma frequency is 3.00 eV in the ab plane and 2.83 along c, with a root mean square of 2.95. On their own k-mesh, these sums have 0.90 states per eV and atom at the Fermi level.", "The resistivity times λ is 20.0 × 10⁻¹⁶ Ω m² in the ab plane and 21.8 along c, with a harmonic mean of 20.5."]}, "run_times": {"this_property": ["r²SCAN single point with band energies (9 atoms, 196 k-points, bands at 44 k-points): 36 s on 4 vCPUs (Intel Xeon).", "r²SCAN single point with band energies, 8 runs (9 atoms, 196 k-points): from 8 s to 26 s (both of those: bands at 320 k-points) on 16 vCPUs, summing to 2.2 min.", "BoltzTraP2, band interpolation and Boltzmann transport, 5 runs (9 atoms, 7 bands): from 3 s (44 irreducible k-points) to 20 s (1,748 irreducible k-points) on 4 vCPUs (AMD EPYC), summing to 34 s.", "Together these used 40 vCPU-minutes."]}}